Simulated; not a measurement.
{"material": "amorphous Nb₂Si₂O₉ on 4H-SiC", "family": "amorphous insulators on GaN and silicon carbide", "design": {"channel": "4H-SiC", "host": "Nb", "guest": "Si", "share": 0.5, "nitrogen": 0}, "what": "one cell of amorphous Nb₂Si₂O₉", "formula": "Nb16O72Si16", "method": "Quenched from the melt with the learned potential PET-MAD, which also gave the vibrations, and relaxed with its cell in r²SCAN (our DFT code). The gap with vibrations is from one snapshot, so its difference from the gap at rest is noisy. A gap is at Γ. It passes over one filled level for every 20 anions, and up to as many empty ones that are spread over fewer than ten atoms. The number of empty levels that are passed over is 0 in r²SCAN, 0 in HSE06, and in dielectric-dependent PBE0 0 at rest and 2 in the snapshot. So those four gaps may not all end on the same level. With no empty level passed over in each, and the same filled ones, the gaps would be 3.77, 4.84, 6.47 and 5.85 eV. Our DFT code is version 0.2.0, and VASP is version 6.6.1, in our patched build r10. PET-MAD gives forces in two ways, as the gradient of its energy and by a quicker direct prediction, which needn't agree with it. This cell was quenched with the gradient, and the glasses in the method's own check against measurements with the direct forces. The optical permittivity is from r²SCAN in VASP.", "check_against_measurements": {"summary": "Barriers for holes were compared with 18 photoemission values from three groups, mostly of simple oxides on GaN. A change of insulator within one group's values was 0.63 eV off, against 1.03 eV for predicting no change, but among the metal oxides alone it was hardly better than predicting no change. Barriers for electrons failed the same check (1.6 eV off, no better than no change), and oxynitrides, the interface's own dipole and the other properties are unchecked.", "properties": {"barrier for holes": {"bar": "missed, with an error in a change of 0.63 eV, where 0.5 was allowed and predicting no change gives 1.03", "least_change_taken_as_resolved": "0.65 eV"}}, "failed": {"barrier for electrons": "an error in a change of 1.63 eV, against a bar of 0.50 and 1.60 for predicting no change"}}, "known_limit": "Against 12 measured cases on GaN and SiC, ten of this method's conduction edges were within about 0.8 eV, as often high as low. MgO's was about 3 eV too low, and that of an oxide of Al and Ti 1.5 eV too high. So a change in the barrier for electrons between insulators was no better than predicting none.", "caveats": ["By our own rule, a cell is partly crystallised if its cations' strongest Bragg peak is over half a perfect crystal's. Glassy ones have 0.15 to 0.4 of it, and some lie between.", "The hybrid's gaps of these glasses can miss those of real films by about 2 eV either way. Silica's is 9.9 eV against a measured 8.9 (Afanas'ev and Stesmans, 2000), and MgO's barriers on GaN are 2.3 eV for holes and 0.1 for electrons, against a measured 1.2 and 2.8 (Supardan and colleagues, 2019)."], "quench_ps": 13.8, "partly_crystallised": false, "density_g_cm3": 2.964, "optical_permittivity_zz": 2.932, "gap_ev": {"r2scan": 3.775, "hse06": 4.838, "dielectric_dependent_pbe0": 6.471, "dielectric_dependent_pbe0_with_vibrations": 6.08}, "cations": {"Nb": {"anions_around": 5.062, "median_bond_angstrom": 1.923}, "Si": {"anions_around": 4.0, "median_bond_angstrom": 1.619}}, "largest_force_left_ev_angstrom": 0.047, "structure_from_learned_potential": {"lattice_angstrom": [[12.068, 0.0, 0.0], [0.0, 12.068, 0.0], [0.0, 0.0, 12.068]], "sites_fractional": [["O", 0.1166, 0.9503, 0.3292], ["Nb", 0.3705, 0.2248, 0.2453], ["Si", 0.509, 0.8471, 0.5373], ["O", 0.8931, 0.8949, 0.7135], ["Nb", 0.5757, 0.9896, 0.8881], ["O", 0.3932, 0.332, 0.7622], ["O", 0.8613, 0.3189, 0.1958], ["Nb", 0.8119, 0.9201, 0.2356], ["O", 0.0812, 0.1322, 0.763], ["O", 0.7885, 0.4706, 0.8096], ["Si", 0.2641, 0.0835, 0.0235], ["O", 0.3557, 0.554, 0.3811], ["O", 0.9167, 0.8654, 0.9235], ["O", 0.8174, 0.0738, 0.2222], ["O", 0.8774, 0.828, 0.1299], ["Si", 0.0388, 0.6129, 0.8144], ["O", 0.3765, 0.36, 0.3236], ["O", 0.0023, 0.4849, 0.8233], ["Si", 0.7997, 0.1888, 0.5647], ["O", 0.5162, 0.1809, 0.2236], ["O", 0.0559, 0.7103, 0.3308], ["Nb", 0.5327, 0.1658, 0.0568], ["O", 0.0336, 0.6721, 0.9371], ["O", 0.8844, 0.3956, 0.9871], ["O", 0.7912, 0.6709, 0.9173], ["O", 0.2973, 0.1074, 0.3286], ["O", 0.4767, 0.444, 0.9326], ["O", 0.7752, 0.32, 0.5863], ["O", 0.9597, 0.6825, 0.733], ["O", 0.1421, 0.4384, 0.423], ["Si", 0.8959, 0.7731, 0.6571], ["Si", 0.2694, 0.836, 0.5998], ["Si", 0.5701, 0.4302, 0.0268], ["O", 0.9032, 0.5947, 0.1005], ["O", 0.6351, 0.6196, 0.7777], ["O", 0.3128, 0.1344, 0.7], ["O", 0.8962, 0.8914, 0.3555], ["Si", 0.6555, 0.6652, 0.6516], ["O", 0.7285, 0.4117, 0.3779], ["Nb", 0.5711, 0.7431, 0.2878], ["O", 0.5017, 0.1608, 0.572], ["O", 0.9279, 0.4982, 0.4873], ["O", 0.3868, 0.8921, 0.5691], ["O", 0.7058, 0.1149, 0.6237], ["O", 0.803, 0.1629, 0.4327], ["Si", 0.2733, 0.6025, 0.7025], ["Nb", 0.9436, 0.4458, 0.1282], ["O", 0.9141, 0.1567, 0.6281], ["O", 0.6111, 0.3021, 0.0306], ["Si", 0.8534, 0.9426, 0.8332], ["Nb", 0.1601, 0.0762, 0.2568], ["O", 0.1848, 0.8189, 0.4997], ["Si", 0.8987, 0.4055, 0.8554], ["Si", 0.5837, 0.0616, 0.6155], ["O", 0.5307, 0.4653, 0.1509], ["Nb", 0.2941, 0.4404, 0.4711], ["O", 0.9891, 0.481, 0.2754], ["O", 0.1751, 0.0261, 0.1097], ["Si", 0.9491, 0.1629, 0.7575], ["O", 0.2835, 0.4923, 0.1478], ["O", 0.5556, 0.7475, 0.6149], ["O", 0.209, 0.24, 0.1936], ["O", 0.0852, 0.4045, 0.0812], ["O", 0.8888, 0.0726, 0.8355], ["Si", 0.3765, 0.4343, 0.8476], ["Nb", 0.4033, 0.5156, 0.2309], ["O", 0.665, 0.8653, 0.2387], ["O", 0.7691, 0.7347, 0.6445], ["Nb", 0.396, 0.2682, 0.6175], ["O", 0.2529, 0.5223, 0.5968], ["O", 0.3827, 0.305, 0.0991], ["Si", 0.7154, 0.5664, 0.8709], ["Nb", 0.0468, 0.8228, 0.4148], ["O", 0.2716, 0.2816, 0.5283], ["Nb", 0.2141, 0.0518, 0.768], ["Nb", 0.2311, 0.3423, 0.0574], ["Nb", 0.7736, 0.4552, 0.5049], ["O", 0.4975, 0.879, 0.9285], ["O", 0.4378, 0.3995, 0.5481], ["O", 0.6305, 0.0521, 0.0415], ["O", 0.499, 0.8007, 0.4116], ["Nb", 0.904, 0.7277, 0.0049], ["O", 0.5431, 0.0149, 0.7326], ["O", 0.5881, 0.9556, 0.5321], ["Si", 0.0101, 0.4349, 0.3991], ["O", 0.7232, 0.9331, 0.8567], ["O", 0.4549, 0.6658, 0.2101], ["O", 0.485, 0.1305, 0.9143], ["O", 0.2157, 0.2028, 0.9798], ["Nb", 0.8833, 0.2089, 0.3019], ["O", 0.662, 0.6452, 0.3346], ["O", 0.9579, 0.7817, 0.5405], ["O", 0.2652, 0.4142, 0.9215], ["O", 0.02, 0.1433, 0.2725], ["O", 0.3757, 0.0939, 0.0967], ["O", 0.3063, 0.7229, 0.6593], ["O", 0.2631, 0.0097, 0.9106], ["O", 0.1637, 0.6158, 0.7748], ["O", 0.207, 0.9189, 0.6892], ["O", 0.672, 0.5591, 0.5703], ["O", 0.9212, 0.2857, 0.8014], ["O", 0.963, 0.308, 0.3993], ["O", 0.3686, 0.5488, 0.7786], ["O", 0.6632, 0.5173, 0.9836]]}, "structure_after_r2scan": {"lattice_angstrom": [[11.889, 0.184, -0.226], [0.184, 11.707, 0.387], [-0.226, 0.387, 12.451]], "sites_fractional": [["O", 0.1182, 0.9315, 0.3236], ["Nb", 0.404, 0.1824, 0.2424], ["Si", 0.5006, 0.8679, 0.5346], ["O", 0.8832, 0.8997, 0.6986], ["Nb", 0.5731, 0.9866, 0.8755], ["O", 0.3924, 0.322, 0.7754], ["O", 0.8657, 0.3168, 0.1926], ["Nb", 0.8104, 0.9155, 0.2215], ["O", 0.0717, 0.1358, 0.7558], ["O", 0.8042, 0.4908, 0.8188], ["Si", 0.2669, 0.0739, 0.0271], ["O", 0.3307, 0.5071, 0.3763], ["O", 0.9226, 0.8781, 0.9077], ["O", 0.825, 0.0724, 0.2182], ["O", 0.8787, 0.8326, 0.1156], ["Si", 0.0517, 0.6218, 0.8246], ["O", 0.4344, 0.3105, 0.3169], ["O", 0.0239, 0.4877, 0.8358], ["Si", 0.7908, 0.2046, 0.5401], ["O", 0.5457, 0.1242, 0.2142], ["O", 0.0678, 0.6858, 0.3595], ["Nb", 0.5454, 0.1461, 0.0513], ["O", 0.0405, 0.6791, 0.9401], ["O", 0.907, 0.3803, 0.9862], ["O", 0.7854, 0.689, 0.9168], ["O", 0.3204, 0.0641, 0.3234], ["O", 0.4953, 0.43, 0.9308], ["O", 0.7413, 0.3362, 0.5278], ["O", 0.9663, 0.6882, 0.7378], ["O", 0.0938, 0.4623, 0.4523], ["Si", 0.8925, 0.7729, 0.6534], ["Si", 0.2681, 0.8476, 0.6065], ["Si", 0.588, 0.4171, 0.0283], ["O", 0.9067, 0.5912, 0.0842], ["O", 0.6288, 0.6267, 0.7845], ["O", 0.3056, 0.1375, 0.7042], ["O", 0.8963, 0.8706, 0.3379], ["Si", 0.6468, 0.6691, 0.6594], ["O", 0.5966, 0.4577, 0.3717], ["Nb", 0.5793, 0.7431, 0.3171], ["O", 0.4933, 0.1883, 0.567], ["O", 0.8611, 0.5111, 0.4362], ["O", 0.376, 0.9137, 0.5624], ["O", 0.7048, 0.1292, 0.61], ["O", 0.8038, 0.1534, 0.4224], ["Si", 0.2774, 0.6156, 0.712], ["Nb", 0.9559, 0.4405, 0.1225], ["O", 0.9072, 0.1929, 0.6137], ["O", 0.6317, 0.2833, 0.0368], ["Si", 0.8471, 0.948, 0.8122], ["Nb", 0.1748, 0.0606, 0.2571], ["O", 0.1798, 0.8189, 0.514], ["Si", 0.9143, 0.4118, 0.8595], ["Si", 0.5797, 0.0818, 0.6088], ["O", 0.5497, 0.452, 0.146], ["Nb", 0.2504, 0.4595, 0.493], ["O", 0.9852, 0.4825, 0.2656], ["O", 0.1778, 0.0188, 0.114], ["Si", 0.9395, 0.1792, 0.741], ["O", 0.3253, 0.4602, 0.1648], ["O", 0.5524, 0.7654, 0.6165], ["O", 0.2366, 0.2234, 0.2], ["O", 0.1065, 0.4057, 0.0947], ["O", 0.8695, 0.084, 0.8068], ["Si", 0.3857, 0.4266, 0.8546], ["Nb", 0.4454, 0.4731, 0.2592], ["O", 0.6648, 0.8531, 0.2367], ["O", 0.7684, 0.7227, 0.644], ["Nb", 0.3844, 0.2812, 0.6296], ["O", 0.228, 0.5558, 0.6069], ["O", 0.412, 0.2738, 0.0992], ["Si", 0.7194, 0.5762, 0.8769], ["Nb", 0.0464, 0.8102, 0.4198], ["O", 0.2475, 0.2997, 0.5428], ["Nb", 0.2078, 0.0523, 0.772], ["Nb", 0.2547, 0.3402, 0.0711], ["Nb", 0.7045, 0.4878, 0.4694], ["O", 0.4886, 0.874, 0.902], ["O", 0.4087, 0.424, 0.5718], ["O", 0.6413, 0.0237, 0.0271], ["O", 0.4935, 0.8196, 0.4145], ["Nb", 0.9073, 0.7387, 0.9962], ["O", 0.5417, 0.0357, 0.7244], ["O", 0.5777, 0.9788, 0.5274], ["Si", 0.9724, 0.4472, 0.3918], ["O", 0.7187, 0.9255, 0.8375], ["O", 0.4869, 0.6394, 0.2553], ["O", 0.4872, 0.13, 0.9126], ["O", 0.2244, 0.2049, 0.9921], ["Nb", 0.8934, 0.2018, 0.3007], ["O", 0.6832, 0.661, 0.3953], ["O", 0.9506, 0.7805, 0.5396], ["O", 0.2813, 0.4171, 0.9353], ["O", 0.0399, 0.147, 0.2863], ["O", 0.3877, 0.0638, 0.0919], ["O", 0.324, 0.7368, 0.6724], ["O", 0.2532, 0.0078, 0.9157], ["O", 0.1785, 0.6368, 0.7925], ["O", 0.2014, 0.9238, 0.692], ["O", 0.6425, 0.5563, 0.5887], ["O", 0.9219, 0.3003, 0.7916], ["O", 0.9457, 0.3115, 0.3979], ["O", 0.376, 0.5421, 0.7771], ["O", 0.678, 0.5108, 0.9857]]}, "run_times": ["r²SCAN and HSE06 on the channel's crystal in our DFT code (8 atoms): 8 s on 16 vCPUs (Intel Xeon).", "melt and quench of the insulator on the channel with PET-MAD, 10 runs (284 atoms): 735 to 2,336 s each on 16 vCPUs (AMD EPYC, Intel Xeon).", "r²SCAN relaxation of the stack in our DFT code, 10 runs (380 atoms): 230 to 624 s each on 16 vCPUs (AMD EPYC, Intel Xeon).", "melt, quench and vibrations of the glass with PET-MAD, on its energy's gradient, 6 runs (104 atoms): 1,958 to 2,135 s each on 4 vCPUs (Intel Xeon).", "r²SCAN relaxation of the glass in our DFT code, 6 runs (104 atoms): 126 to 1,464 s each on 16 vCPUs (AMD EPYC, Intel Xeon).", "levels of the glass in our DFT code, once with HSE06 and twice with dielectric-dependent PBE0, 6 runs (104 atoms): 241 to 674 s each on 16 vCPUs (AMD EPYC, Intel Xeon)."]}